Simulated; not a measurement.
{"series": "on several surfaces: Pd(acac)₂ binds at X–H and loses acac as Hacac", "what_changes": "the surface", "about": "These values are gathered from the members' own records, and the series may have further members that aren't given here. A pair of members is compared in the methods that have both. The methods disagree on it if two put it in opposite orders, each by more than any stated margin, and it's otherwise too close to tell if one is within that margin. Signs are counted likewise. A percentage is null where the mean size is within the margin. Agreement between methods doesn't show that they're right.", "quantities": [{"quantity": "the barrier from the lowest earlier minimum on the surface to the saddle, in eV", "methods_and_checks": [{"for": ["Si(100)-(2×1), with one H on each dimer atom"], "about": "Plane-wave PAW DFT on slabs in VASP 6.6.1, with no zero-point terms. A learned potential proposed the structures, r²SCAN+rVV10 converged them, and any other method is a single point on those. This sort of step hasn't been checked against measurements. Where 17 of our saddles' energies from the gas were set against experiments, mostly for small molecules on silicon and metals, r²SCAN+rVV10 was off by 0.38 eV on average (70% of their mean size), and too low in 16. On the same structures the error was 0.30 eV (55%) in rev-vdW-DF2, 0.28 eV (51%) in RPBE. These checks, and any counts of repeated searches, are from calculations in our DFT code, another code. On our DFT code's structures for 81 cases, VASP's barriers and energies differed from that code's by a mean 0.016 eV in r²SCAN+rVV10 (1.4% of their mean size), by 0.009 eV or less in HSE06-D3(BJ) and RPBE (under 1%), and by 0.031 eV in rev-vdW-DF2 (3%). In the 38 quickest of 64 cases that were repeated whole, r²SCAN+rVV10's values differed by a median 0.013 eV (1%). But three of those searches ended with another path or site, and had values up to fourfold, or 1.5 eV, apart. RPBE has no dispersion term, so can put a state that dispersion binds, as it does a large adsorbed molecule, far too high. The methods' agreement is therefore also counted without it. A value “on a cluster” is a hybrid's on the slab, corrected to the named method on a cluster that is cut from it, and so isn't independent of that hybrid's."}, {"for": ["hydroxylated α-Al₂O₃(0001), with 15.3 bridging OH per nm²"], "about": "Plane-wave PAW DFT on slabs in VASP 6.6.1, with no zero-point terms. A learned potential proposed the structures, r²SCAN+rVV10 converged them, and any other method is a single point on those. This sort of step missed our check against measurements. Against 4 measured apparent activation energies, of silanes with silica's OH and of water with Al–CH₃, with zero-point terms added, r²SCAN+rVV10 was off by 0.27 eV on average (31% of their mean size), and too low in 2. On the same structures the error was 0.26 eV (30%) in HSE06-D3(BJ), 0.28 eV (33%) in rev-vdW-DF2, 0.48 eV (56%) in RPBE. Of 5 differences over 0.3 eV between those cases, r²SCAN+rVV10 had the right sign in 3, and was off by 0.45 eV (55%) on average. One reference was measured in supercritical CO₂, and one is our slope through two measured rates. No barrier of a metal precursor, or on a nitride, was checked. As a rough test of energies, one molecule's ligand exchanges in r²SCAN+rVV10 released this share of a whole cycle's measured heat, which includes the film's condensation: 72% for Al₂O₃. These checks, and any counts of repeated searches, are from calculations in our DFT code, another code. On our DFT code's structures for 81 cases, VASP's barriers and energies differed from that code's by a mean 0.016 eV in r²SCAN+rVV10 (1.4% of their mean size), by 0.009 eV or less in HSE06-D3(BJ) and RPBE (under 1%), and by 0.031 eV in rev-vdW-DF2 (3%). In the 38 quickest of 64 cases that were repeated whole, r²SCAN+rVV10's values differed by a median 0.013 eV (1%). But three of those searches ended with another path or site, and had values up to fourfold, or 1.5 eV, apart. RPBE has no dispersion term, so can put a state that dispersion binds, as it does a large adsorbed molecule, far too high. The methods' agreement is therefore also counted without it."}, {"for": ["α-cristobalite SiO₂(101) with 4.9 single silanols per nm²", "β-Si₃N₄(0001) with 6.0 NH₂ and 6.0 NH per nm²"], "about": "Plane-wave PAW DFT on slabs in VASP 6.6.1, with no zero-point terms. A learned potential proposed the structures, r²SCAN+rVV10 converged them, and any other method is a single point on those. This sort of step missed our check against measurements. Against 4 measured apparent activation energies, of silanes with silica's OH and of water with Al–CH₃, with zero-point terms added, r²SCAN+rVV10 was off by 0.27 eV on average (31% of their mean size), and too low in 2. On the same structures the error was 0.26 eV (30%) in HSE06-D3(BJ), 0.28 eV (33%) in rev-vdW-DF2, 0.48 eV (56%) in RPBE. Of 5 differences over 0.3 eV between those cases, r²SCAN+rVV10 had the right sign in 3, and was off by 0.45 eV (55%) on average. One reference was measured in supercritical CO₂, and one is our slope through two measured rates. No barrier of a metal precursor, or on a nitride, was checked. As a rough test of energies, one molecule's ligand exchanges in r²SCAN+rVV10 released this share of a whole cycle's measured heat, which includes the film's condensation: 72% for Al₂O₃. These checks, and any counts of repeated searches, are from calculations in our DFT code, another code. On our DFT code's structures for 81 cases, VASP's barriers and energies differed from that code's by a mean 0.016 eV in r²SCAN+rVV10 (1.4% of their mean size), by 0.009 eV or less in HSE06-D3(BJ) and RPBE (under 1%), and by 0.031 eV in rev-vdW-DF2 (3%). In the 38 quickest of 64 cases that were repeated whole, r²SCAN+rVV10's values differed by a median 0.013 eV (1%). But three of those searches ended with another path or site, and had values up to fourfold, or 1.5 eV, apart. RPBE has no dispersion term, so can put a state that dispersion binds, as it does a large adsorbed molecule, far too high. The methods' agreement is therefore also counted without it. A value “on a cluster” is a hybrid's on the slab, corrected to the named method on a cluster that is cut from it, and so isn't independent of that hybrid's."}], "members": [{"member": "Si(100)-(2×1), with one H on each dimer atom", "note": "Only a later part of the step has a saddle."}, {"member": "hydroxylated α-Al₂O₃(0001), with 15.3 bridging OH per nm²", "note": "Its own record lists a doubt.", "r²SCAN+rVV10": 1.9, "HSE06-D3(BJ)": 1.92, "rev-vdW-DF2": 1.85, "RPBE": 1.69}, {"member": "α-cristobalite SiO₂(101) with 4.9 single silanols per nm²", "note": "Its own record lists a doubt. Its largest rise ends at a product far above its lowest.", "r²SCAN+rVV10": 1.1, "HSE06-D3(BJ)": 1.14, "rev-vdW-DF2": 1.12, "RPBE": 1.06, "ωB97M-V on a cluster": 1.07}, {"member": "β-Si₃N₄(0001) with 6.0 NH₂ and 6.0 NH per nm²", "note": "Its own record lists a doubt. Its largest rise ends at a product far above its lowest. Its saddle is very loose, or another motion's.", "r²SCAN+rVV10": 1.6, "HSE06-D3(BJ)": 1.58, "rev-vdW-DF2": 1.58, "RPBE": 1.63, "ωB97M-V on a cluster": 1.55}], "agreement": {"margin": 0.03, "all methods but RPBE and ωB97M-V on a cluster": {"on_each_member's_sign": {"agree": 3, "disagree": 0}, "on_each_pair's_order": {"agree": 3, "disagree": 0}}, "all methods": {"on_each_member's_sign": {"agree": 3, "disagree": 0}, "on_each_pair's_order": {"agree": 3, "disagree": 0}}, "HSE06-D3(BJ) against r²SCAN+rVV10": {"on_each_member's_sign": {"agree": 3, "disagree": 0}, "on_each_pair's_order": {"agree": 3, "disagree": 0}, "mean_difference": 0.0133, "mean_absolute_difference_as_percent_of_the_mean_size": 1.7, "mean_absolute_difference_in_changes_between_members_as_percent_of_their_mean_size": 7.5}, "rev-vdW-DF2 against r²SCAN+rVV10": {"on_each_member's_sign": {"agree": 3, "disagree": 0}, "on_each_pair's_order": {"agree": 3, "disagree": 0}, "mean_difference": -0.0167, "mean_absolute_difference_as_percent_of_the_mean_size": 2.0, "mean_absolute_difference_in_changes_between_members_as_percent_of_their_mean_size": 8.7}, "RPBE against r²SCAN+rVV10": {"on_each_member's_sign": {"agree": 3, "disagree": 0}, "on_each_pair's_order": {"agree": 3, "disagree": 0}, "mean_difference": -0.0733, "mean_absolute_difference_as_percent_of_the_mean_size": 6.1, "mean_absolute_difference_in_changes_between_members_as_percent_of_their_mean_size": 30.0}, "ωB97M-V on a cluster against r²SCAN+rVV10": {"on_each_member's_sign": {"agree": 2, "disagree": 0}, "on_each_pair's_order": {"agree": 1, "disagree": 0}, "mean_difference": -0.04, "mean_absolute_difference_as_percent_of_the_mean_size": 3.0, "mean_absolute_difference_in_changes_between_members_as_percent_of_their_mean_size": 4.0}}}, {"quantity": "the largest rise on the whole way from the reactants to the products, any desorption included, in eV", "methods_and_checks": [{"for": ["Si(100)-(2×1), with one H on each dimer atom"], "about": "Plane-wave PAW DFT on slabs in VASP 6.6.1, with no zero-point terms. A learned potential proposed the structures, r²SCAN+rVV10 converged them, and any other method is a single point on those. This sort of step hasn't been checked against measurements. Where 17 of our saddles' energies from the gas were set against experiments, mostly for small molecules on silicon and metals, r²SCAN+rVV10 was off by 0.38 eV on average (70% of their mean size), and too low in 16. On the same structures the error was 0.30 eV (55%) in rev-vdW-DF2, 0.28 eV (51%) in RPBE. These checks, and any counts of repeated searches, are from calculations in our DFT code, another code. On our DFT code's structures for 81 cases, VASP's barriers and energies differed from that code's by a mean 0.016 eV in r²SCAN+rVV10 (1.4% of their mean size), by 0.009 eV or less in HSE06-D3(BJ) and RPBE (under 1%), and by 0.031 eV in rev-vdW-DF2 (3%). In the 38 quickest of 64 cases that were repeated whole, r²SCAN+rVV10's values differed by a median 0.013 eV (1%). But three of those searches ended with another path or site, and had values up to fourfold, or 1.5 eV, apart. RPBE has no dispersion term, so can put a state that dispersion binds, as it does a large adsorbed molecule, far too high. The methods' agreement is therefore also counted without it. A value “on a cluster” is a hybrid's on the slab, corrected to the named method on a cluster that is cut from it, and so isn't independent of that hybrid's."}, {"for": ["hydroxylated α-Al₂O₃(0001), with 15.3 bridging OH per nm²"], "about": "Plane-wave PAW DFT on slabs in VASP 6.6.1, with no zero-point terms. A learned potential proposed the structures, r²SCAN+rVV10 converged them, and any other method is a single point on those. This sort of step missed our check against measurements. Against 4 measured apparent activation energies, of silanes with silica's OH and of water with Al–CH₃, with zero-point terms added, r²SCAN+rVV10 was off by 0.27 eV on average (31% of their mean size), and too low in 2. On the same structures the error was 0.26 eV (30%) in HSE06-D3(BJ), 0.28 eV (33%) in rev-vdW-DF2, 0.48 eV (56%) in RPBE. Of 5 differences over 0.3 eV between those cases, r²SCAN+rVV10 had the right sign in 3, and was off by 0.45 eV (55%) on average. One reference was measured in supercritical CO₂, and one is our slope through two measured rates. No barrier of a metal precursor, or on a nitride, was checked. As a rough test of energies, one molecule's ligand exchanges in r²SCAN+rVV10 released this share of a whole cycle's measured heat, which includes the film's condensation: 72% for Al₂O₃. These checks, and any counts of repeated searches, are from calculations in our DFT code, another code. On our DFT code's structures for 81 cases, VASP's barriers and energies differed from that code's by a mean 0.016 eV in r²SCAN+rVV10 (1.4% of their mean size), by 0.009 eV or less in HSE06-D3(BJ) and RPBE (under 1%), and by 0.031 eV in rev-vdW-DF2 (3%). In the 38 quickest of 64 cases that were repeated whole, r²SCAN+rVV10's values differed by a median 0.013 eV (1%). But three of those searches ended with another path or site, and had values up to fourfold, or 1.5 eV, apart. RPBE has no dispersion term, so can put a state that dispersion binds, as it does a large adsorbed molecule, far too high. The methods' agreement is therefore also counted without it."}, {"for": ["α-cristobalite SiO₂(101) with 4.9 single silanols per nm²", "β-Si₃N₄(0001) with 6.0 NH₂ and 6.0 NH per nm²"], "about": "Plane-wave PAW DFT on slabs in VASP 6.6.1, with no zero-point terms. A learned potential proposed the structures, r²SCAN+rVV10 converged them, and any other method is a single point on those. This sort of step missed our check against measurements. Against 4 measured apparent activation energies, of silanes with silica's OH and of water with Al–CH₃, with zero-point terms added, r²SCAN+rVV10 was off by 0.27 eV on average (31% of their mean size), and too low in 2. On the same structures the error was 0.26 eV (30%) in HSE06-D3(BJ), 0.28 eV (33%) in rev-vdW-DF2, 0.48 eV (56%) in RPBE. Of 5 differences over 0.3 eV between those cases, r²SCAN+rVV10 had the right sign in 3, and was off by 0.45 eV (55%) on average. One reference was measured in supercritical CO₂, and one is our slope through two measured rates. No barrier of a metal precursor, or on a nitride, was checked. As a rough test of energies, one molecule's ligand exchanges in r²SCAN+rVV10 released this share of a whole cycle's measured heat, which includes the film's condensation: 72% for Al₂O₃. These checks, and any counts of repeated searches, are from calculations in our DFT code, another code. On our DFT code's structures for 81 cases, VASP's barriers and energies differed from that code's by a mean 0.016 eV in r²SCAN+rVV10 (1.4% of their mean size), by 0.009 eV or less in HSE06-D3(BJ) and RPBE (under 1%), and by 0.031 eV in rev-vdW-DF2 (3%). In the 38 quickest of 64 cases that were repeated whole, r²SCAN+rVV10's values differed by a median 0.013 eV (1%). But three of those searches ended with another path or site, and had values up to fourfold, or 1.5 eV, apart. RPBE has no dispersion term, so can put a state that dispersion binds, as it does a large adsorbed molecule, far too high. The methods' agreement is therefore also counted without it. A value “on a cluster” is a hybrid's on the slab, corrected to the named method on a cluster that is cut from it, and so isn't independent of that hybrid's."}], "members": [{"member": "Si(100)-(2×1), with one H on each dimer atom", "note": "Only a later part of the step has a saddle."}, {"member": "hydroxylated α-Al₂O₃(0001), with 15.3 bridging OH per nm²", "note": "Its own record lists a doubt.", "r²SCAN+rVV10": 2.03, "HSE06-D3(BJ)": 2.02, "rev-vdW-DF2": 1.85, "RPBE": 2.23}, {"member": "α-cristobalite SiO₂(101) with 4.9 single silanols per nm²", "note": "Its own record lists a doubt. Its largest rise ends at a product far above its lowest.", "r²SCAN+rVV10": 2.65, "HSE06-D3(BJ)": 2.59, "rev-vdW-DF2": 2.48, "RPBE": 1.55, "ωB97M-V on a cluster": 2.59}, {"member": "β-Si₃N₄(0001) with 6.0 NH₂ and 6.0 NH per nm²", "note": "Its own record lists a doubt. Its largest rise ends at a product far above its lowest.", "r²SCAN+rVV10": 2.45, "HSE06-D3(BJ)": 2.36, "rev-vdW-DF2": 2.19, "RPBE": 2.07, "ωB97M-V on a cluster": 2.45}], "agreement": {"margin": 0.03, "all methods but RPBE and ωB97M-V on a cluster": {"on_each_member's_sign": {"agree": 3, "disagree": 0}, "on_each_pair's_order": {"agree": 3, "disagree": 0}}, "all methods": {"on_each_member's_sign": {"agree": 3, "disagree": 0}, "on_each_pair's_order": {"agree": 0, "disagree": 3}}, "HSE06-D3(BJ) against r²SCAN+rVV10": {"on_each_member's_sign": {"agree": 3, "disagree": 0}, "on_each_pair's_order": {"agree": 3, "disagree": 0}, "mean_difference": -0.0533, "mean_absolute_difference_as_percent_of_the_mean_size": 2.2, "mean_absolute_difference_in_changes_between_members_as_percent_of_their_mean_size": 12.9}, "rev-vdW-DF2 against r²SCAN+rVV10": {"on_each_member's_sign": {"agree": 3, "disagree": 0}, "on_each_pair's_order": {"agree": 3, "disagree": 0}, "mean_difference": -0.203, "mean_absolute_difference_as_percent_of_the_mean_size": 8.6, "mean_absolute_difference_in_changes_between_members_as_percent_of_their_mean_size": 14.5}, "RPBE against r²SCAN+rVV10": {"on_each_member's_sign": {"agree": 3, "disagree": 0}, "on_each_pair's_order": {"agree": 0, "disagree": 3}, "mean_difference": -0.427, "mean_absolute_difference_as_percent_of_the_mean_size": 23.6, "mean_absolute_difference_in_changes_between_members_as_percent_of_their_mean_size": 209.7}, "ωB97M-V on a cluster against r²SCAN+rVV10": {"on_each_member's_sign": {"agree": 2, "disagree": 0}, "on_each_pair's_order": {"agree": 1, "disagree": 0}, "mean_difference": -0.03, "mean_absolute_difference_as_percent_of_the_mean_size": 1.2, "mean_absolute_difference_in_changes_between_members_as_percent_of_their_mean_size": 30.0}}}, {"quantity": "the saddle's energy from the gas, in eV", "methods_and_checks": [{"for": ["Si(100)-(2×1), with one H on each dimer atom"], "about": "Plane-wave PAW DFT on slabs in VASP 6.6.1, with no zero-point terms. A learned potential proposed the structures, r²SCAN+rVV10 converged them, and any other method is a single point on those. This sort of step hasn't been checked against measurements. Where 17 of our saddles' energies from the gas were set against experiments, mostly for small molecules on silicon and metals, r²SCAN+rVV10 was off by 0.38 eV on average (70% of their mean size), and too low in 16. On the same structures the error was 0.30 eV (55%) in rev-vdW-DF2, 0.28 eV (51%) in RPBE. These checks, and any counts of repeated searches, are from calculations in our DFT code, another code. On our DFT code's structures for 81 cases, VASP's barriers and energies differed from that code's by a mean 0.016 eV in r²SCAN+rVV10 (1.4% of their mean size), by 0.009 eV or less in HSE06-D3(BJ) and RPBE (under 1%), and by 0.031 eV in rev-vdW-DF2 (3%). In the 38 quickest of 64 cases that were repeated whole, r²SCAN+rVV10's values differed by a median 0.013 eV (1%). But three of those searches ended with another path or site, and had values up to fourfold, or 1.5 eV, apart. RPBE has no dispersion term, so can put a state that dispersion binds, as it does a large adsorbed molecule, far too high. The methods' agreement is therefore also counted without it. A value “on a cluster” is a hybrid's on the slab, corrected to the named method on a cluster that is cut from it, and so isn't independent of that hybrid's."}, {"for": ["hydroxylated α-Al₂O₃(0001), with 15.3 bridging OH per nm²"], "about": "Plane-wave PAW DFT on slabs in VASP 6.6.1, with no zero-point terms. A learned potential proposed the structures, r²SCAN+rVV10 converged them, and any other method is a single point on those. This sort of step missed our check against measurements. Against 4 measured apparent activation energies, of silanes with silica's OH and of water with Al–CH₃, with zero-point terms added, r²SCAN+rVV10 was off by 0.27 eV on average (31% of their mean size), and too low in 2. On the same structures the error was 0.26 eV (30%) in HSE06-D3(BJ), 0.28 eV (33%) in rev-vdW-DF2, 0.48 eV (56%) in RPBE. Of 5 differences over 0.3 eV between those cases, r²SCAN+rVV10 had the right sign in 3, and was off by 0.45 eV (55%) on average. One reference was measured in supercritical CO₂, and one is our slope through two measured rates. No barrier of a metal precursor, or on a nitride, was checked. As a rough test of energies, one molecule's ligand exchanges in r²SCAN+rVV10 released this share of a whole cycle's measured heat, which includes the film's condensation: 72% for Al₂O₃. These checks, and any counts of repeated searches, are from calculations in our DFT code, another code. On our DFT code's structures for 81 cases, VASP's barriers and energies differed from that code's by a mean 0.016 eV in r²SCAN+rVV10 (1.4% of their mean size), by 0.009 eV or less in HSE06-D3(BJ) and RPBE (under 1%), and by 0.031 eV in rev-vdW-DF2 (3%). In the 38 quickest of 64 cases that were repeated whole, r²SCAN+rVV10's values differed by a median 0.013 eV (1%). But three of those searches ended with another path or site, and had values up to fourfold, or 1.5 eV, apart. RPBE has no dispersion term, so can put a state that dispersion binds, as it does a large adsorbed molecule, far too high. The methods' agreement is therefore also counted without it."}, {"for": ["α-cristobalite SiO₂(101) with 4.9 single silanols per nm²", "β-Si₃N₄(0001) with 6.0 NH₂ and 6.0 NH per nm²"], "about": "Plane-wave PAW DFT on slabs in VASP 6.6.1, with no zero-point terms. A learned potential proposed the structures, r²SCAN+rVV10 converged them, and any other method is a single point on those. This sort of step missed our check against measurements. Against 4 measured apparent activation energies, of silanes with silica's OH and of water with Al–CH₃, with zero-point terms added, r²SCAN+rVV10 was off by 0.27 eV on average (31% of their mean size), and too low in 2. On the same structures the error was 0.26 eV (30%) in HSE06-D3(BJ), 0.28 eV (33%) in rev-vdW-DF2, 0.48 eV (56%) in RPBE. Of 5 differences over 0.3 eV between those cases, r²SCAN+rVV10 had the right sign in 3, and was off by 0.45 eV (55%) on average. One reference was measured in supercritical CO₂, and one is our slope through two measured rates. No barrier of a metal precursor, or on a nitride, was checked. As a rough test of energies, one molecule's ligand exchanges in r²SCAN+rVV10 released this share of a whole cycle's measured heat, which includes the film's condensation: 72% for Al₂O₃. These checks, and any counts of repeated searches, are from calculations in our DFT code, another code. On our DFT code's structures for 81 cases, VASP's barriers and energies differed from that code's by a mean 0.016 eV in r²SCAN+rVV10 (1.4% of their mean size), by 0.009 eV or less in HSE06-D3(BJ) and RPBE (under 1%), and by 0.031 eV in rev-vdW-DF2 (3%). In the 38 quickest of 64 cases that were repeated whole, r²SCAN+rVV10's values differed by a median 0.013 eV (1%). But three of those searches ended with another path or site, and had values up to fourfold, or 1.5 eV, apart. RPBE has no dispersion term, so can put a state that dispersion binds, as it does a large adsorbed molecule, far too high. The methods' agreement is therefore also counted without it. A value “on a cluster” is a hybrid's on the slab, corrected to the named method on a cluster that is cut from it, and so isn't independent of that hybrid's."}], "members": [{"member": "Si(100)-(2×1), with one H on each dimer atom", "note": "Only a later part of the step has a saddle."}, {"member": "hydroxylated α-Al₂O₃(0001), with 15.3 bridging OH per nm²", "note": "Its own record lists a doubt.", "r²SCAN+rVV10": 0.25, "HSE06-D3(BJ)": 0.1, "rev-vdW-DF2": 0.37, "RPBE": 2.23}, {"member": "α-cristobalite SiO₂(101) with 4.9 single silanols per nm²", "note": "Its own record lists a doubt. Its largest rise ends at a product far above its lowest.", "r²SCAN+rVV10": -0.43, "HSE06-D3(BJ)": -0.51, "rev-vdW-DF2": -0.24, "RPBE": 1.22, "ωB97M-V on a cluster": -0.55}, {"member": "β-Si₃N₄(0001) with 6.0 NH₂ and 6.0 NH per nm²", "note": "Its own record lists a doubt. Its largest rise ends at a product far above its lowest. Its saddle is very loose, or another motion's.", "r²SCAN+rVV10": 0.54, "HSE06-D3(BJ)": 0.45, "rev-vdW-DF2": 0.65, "RPBE": 2.07, "ωB97M-V on a cluster": 0.44}], "agreement": {"margin": 0.03, "all methods but RPBE and ωB97M-V on a cluster": {"on_each_member's_sign": {"agree": 3, "disagree": 0}, "on_each_pair's_order": {"agree": 3, "disagree": 0}}, "all methods": {"on_each_member's_sign": {"agree": 2, "disagree": 1}, "on_each_pair's_order": {"agree": 2, "disagree": 1}}, "HSE06-D3(BJ) against r²SCAN+rVV10": {"on_each_member's_sign": {"agree": 3, "disagree": 0}, "on_each_pair's_order": {"agree": 3, "disagree": 0}, "mean_difference": -0.107, "mean_absolute_difference_as_percent_of_the_mean_size": 26.2, "mean_absolute_difference_in_changes_between_members_as_percent_of_their_mean_size": 7.2}, "rev-vdW-DF2 against r²SCAN+rVV10": {"on_each_member's_sign": {"agree": 3, "disagree": 0}, "on_each_pair's_order": {"agree": 3, "disagree": 0}, "mean_difference": 0.14, "mean_absolute_difference_as_percent_of_the_mean_size": 34.4, "mean_absolute_difference_in_changes_between_members_as_percent_of_their_mean_size": 8.2}, "RPBE against r²SCAN+rVV10": {"on_each_member's_sign": {"agree": 2, "disagree": 1}, "on_each_pair's_order": {"agree": 2, "disagree": 1}, "mean_difference": 1.72, "mean_absolute_difference_as_percent_of_the_mean_size": 423.0, "mean_absolute_difference_in_changes_between_members_as_percent_of_their_mean_size": 46.4}, "ωB97M-V on a cluster against r²SCAN+rVV10": {"on_each_member's_sign": {"agree": 2, "disagree": 0}, "on_each_pair's_order": {"agree": 1, "disagree": 0}, "mean_difference": -0.11, "mean_absolute_difference_as_percent_of_the_mean_size": 22.7, "mean_absolute_difference_in_changes_between_members_as_percent_of_their_mean_size": 2.1}}}, {"quantity": "the adsorption energy, in eV", "methods_and_checks": [{"for": ["Si(100)-(2×1), with one H on each dimer atom"], "about": "Plane-wave PAW DFT on slabs in VASP 6.6.1, with no zero-point terms. A learned potential proposed the structures, r²SCAN+rVV10 converged them, and any other method is a single point on those. This sort of step hasn't been checked against measurements. Where 17 of our saddles' energies from the gas were set against experiments, mostly for small molecules on silicon and metals, r²SCAN+rVV10 was off by 0.38 eV on average (70% of their mean size), and too low in 16. On the same structures the error was 0.30 eV (55%) in rev-vdW-DF2, 0.28 eV (51%) in RPBE. These checks, and any counts of repeated searches, are from calculations in our DFT code, another code. On our DFT code's structures for 81 cases, VASP's barriers and energies differed from that code's by a mean 0.016 eV in r²SCAN+rVV10 (1.4% of their mean size), by 0.009 eV or less in HSE06-D3(BJ) and RPBE (under 1%), and by 0.031 eV in rev-vdW-DF2 (3%). In the 38 quickest of 64 cases that were repeated whole, r²SCAN+rVV10's values differed by a median 0.013 eV (1%). But three of those searches ended with another path or site, and had values up to fourfold, or 1.5 eV, apart. RPBE has no dispersion term, so can put a state that dispersion binds, as it does a large adsorbed molecule, far too high. The methods' agreement is therefore also counted without it. A value “on a cluster” is a hybrid's on the slab, corrected to the named method on a cluster that is cut from it, and so isn't independent of that hybrid's."}, {"for": ["hydroxylated α-Al₂O₃(0001), with 15.3 bridging OH per nm²"], "about": "Plane-wave PAW DFT on slabs in VASP 6.6.1, with no zero-point terms. A learned potential proposed the structures, r²SCAN+rVV10 converged them, and any other method is a single point on those. This sort of step missed our check against measurements. Against 4 measured apparent activation energies, of silanes with silica's OH and of water with Al–CH₃, with zero-point terms added, r²SCAN+rVV10 was off by 0.27 eV on average (31% of their mean size), and too low in 2. On the same structures the error was 0.26 eV (30%) in HSE06-D3(BJ), 0.28 eV (33%) in rev-vdW-DF2, 0.48 eV (56%) in RPBE. Of 5 differences over 0.3 eV between those cases, r²SCAN+rVV10 had the right sign in 3, and was off by 0.45 eV (55%) on average. One reference was measured in supercritical CO₂, and one is our slope through two measured rates. No barrier of a metal precursor, or on a nitride, was checked. As a rough test of energies, one molecule's ligand exchanges in r²SCAN+rVV10 released this share of a whole cycle's measured heat, which includes the film's condensation: 72% for Al₂O₃. These checks, and any counts of repeated searches, are from calculations in our DFT code, another code. On our DFT code's structures for 81 cases, VASP's barriers and energies differed from that code's by a mean 0.016 eV in r²SCAN+rVV10 (1.4% of their mean size), by 0.009 eV or less in HSE06-D3(BJ) and RPBE (under 1%), and by 0.031 eV in rev-vdW-DF2 (3%). In the 38 quickest of 64 cases that were repeated whole, r²SCAN+rVV10's values differed by a median 0.013 eV (1%). But three of those searches ended with another path or site, and had values up to fourfold, or 1.5 eV, apart. RPBE has no dispersion term, so can put a state that dispersion binds, as it does a large adsorbed molecule, far too high. The methods' agreement is therefore also counted without it."}, {"for": ["α-cristobalite SiO₂(101) with 4.9 single silanols per nm²", "β-Si₃N₄(0001) with 6.0 NH₂ and 6.0 NH per nm²"], "about": "Plane-wave PAW DFT on slabs in VASP 6.6.1, with no zero-point terms. A learned potential proposed the structures, r²SCAN+rVV10 converged them, and any other method is a single point on those. This sort of step missed our check against measurements. Against 4 measured apparent activation energies, of silanes with silica's OH and of water with Al–CH₃, with zero-point terms added, r²SCAN+rVV10 was off by 0.27 eV on average (31% of their mean size), and too low in 2. On the same structures the error was 0.26 eV (30%) in HSE06-D3(BJ), 0.28 eV (33%) in rev-vdW-DF2, 0.48 eV (56%) in RPBE. Of 5 differences over 0.3 eV between those cases, r²SCAN+rVV10 had the right sign in 3, and was off by 0.45 eV (55%) on average. One reference was measured in supercritical CO₂, and one is our slope through two measured rates. No barrier of a metal precursor, or on a nitride, was checked. As a rough test of energies, one molecule's ligand exchanges in r²SCAN+rVV10 released this share of a whole cycle's measured heat, which includes the film's condensation: 72% for Al₂O₃. These checks, and any counts of repeated searches, are from calculations in our DFT code, another code. On our DFT code's structures for 81 cases, VASP's barriers and energies differed from that code's by a mean 0.016 eV in r²SCAN+rVV10 (1.4% of their mean size), by 0.009 eV or less in HSE06-D3(BJ) and RPBE (under 1%), and by 0.031 eV in rev-vdW-DF2 (3%). In the 38 quickest of 64 cases that were repeated whole, r²SCAN+rVV10's values differed by a median 0.013 eV (1%). But three of those searches ended with another path or site, and had values up to fourfold, or 1.5 eV, apart. RPBE has no dispersion term, so can put a state that dispersion binds, as it does a large adsorbed molecule, far too high. The methods' agreement is therefore also counted without it. A value “on a cluster” is a hybrid's on the slab, corrected to the named method on a cluster that is cut from it, and so isn't independent of that hybrid's."}], "members": [{"member": "Si(100)-(2×1), with one H on each dimer atom", "note": "Its own record lists a doubt. Its path starts with one bond already parted, for which no saddle was located. Its largest rise ends at a product far above its lowest.", "r²SCAN+rVV10": -0.73, "HSE06-D3(BJ)": -0.92, "rev-vdW-DF2": -0.75, "RPBE": 0.45, "ωB97M-V on a cluster": -0.88}, {"member": "hydroxylated α-Al₂O₃(0001), with 15.3 bridging OH per nm²", "note": "Its own record lists a doubt.", "r²SCAN+rVV10": -1.65, "HSE06-D3(BJ)": -1.83, "rev-vdW-DF2": -1.48, "RPBE": 0.54}, {"member": "α-cristobalite SiO₂(101) with 4.9 single silanols per nm²", "note": "Its own record lists a doubt. Its largest rise ends at a product far above its lowest.", "r²SCAN+rVV10": -1.52, "HSE06-D3(BJ)": -1.65, "rev-vdW-DF2": -1.37, "RPBE": 0.16, "ωB97M-V on a cluster": -1.62}, {"member": "β-Si₃N₄(0001) with 6.0 NH₂ and 6.0 NH per nm²", "note": "Its own record lists a doubt. Its largest rise ends at a product far above its lowest.", "r²SCAN+rVV10": -1.06, "HSE06-D3(BJ)": -1.12, "rev-vdW-DF2": -0.93, "RPBE": 0.44, "ωB97M-V on a cluster": -1.11}], "agreement": {"margin": 0.03, "all methods but RPBE and ωB97M-V on a cluster": {"on_each_member's_sign": {"agree": 4, "disagree": 0}, "on_each_pair's_order": {"agree": 6, "disagree": 0}}, "all methods": {"on_each_member's_sign": {"agree": 0, "disagree": 4}, "on_each_pair's_order": {"agree": 2, "disagree": 3, "too_close_to_tell": 1}}, "HSE06-D3(BJ) against r²SCAN+rVV10": {"on_each_member's_sign": {"agree": 4, "disagree": 0}, "on_each_pair's_order": {"agree": 6, "disagree": 0}, "mean_difference": -0.14, "mean_absolute_difference_as_percent_of_the_mean_size": 11.3, "mean_absolute_difference_in_changes_between_members_as_percent_of_their_mean_size": 13.7}, "rev-vdW-DF2 against r²SCAN+rVV10": {"on_each_member's_sign": {"agree": 4, "disagree": 0}, "on_each_pair's_order": {"agree": 6, "disagree": 0}, "mean_difference": 0.107, "mean_absolute_difference_as_percent_of_the_mean_size": 9.5, "mean_absolute_difference_in_changes_between_members_as_percent_of_their_mean_size": 18.3}, "RPBE against r²SCAN+rVV10": {"on_each_member's_sign": {"agree": 0, "disagree": 4}, "on_each_pair's_order": {"agree": 2, "disagree": 3, "too_close_to_tell": 1}, "mean_difference": 1.64, "mean_absolute_difference_as_percent_of_the_mean_size": 132.1, "mean_absolute_difference_in_changes_between_members_as_percent_of_their_mean_size": 99.7}, "ωB97M-V on a cluster against r²SCAN+rVV10": {"on_each_member's_sign": {"agree": 3, "disagree": 0}, "on_each_pair's_order": {"agree": 3, "disagree": 0}, "mean_difference": -0.1, "mean_absolute_difference_as_percent_of_the_mean_size": 9.1, "mean_absolute_difference_in_changes_between_members_as_percent_of_their_mean_size": 12.7}}}, {"quantity": "the reaction energy, in eV", "methods_and_checks": [{"for": ["Si(100)-(2×1), with one H on each dimer atom"], "about": "Plane-wave PAW DFT on slabs in VASP 6.6.1, with no zero-point terms. A learned potential proposed the structures, r²SCAN+rVV10 converged them, and any other method is a single point on those. This sort of step hasn't been checked against measurements. Where 17 of our saddles' energies from the gas were set against experiments, mostly for small molecules on silicon and metals, r²SCAN+rVV10 was off by 0.38 eV on average (70% of their mean size), and too low in 16. On the same structures the error was 0.30 eV (55%) in rev-vdW-DF2, 0.28 eV (51%) in RPBE. These checks, and any counts of repeated searches, are from calculations in our DFT code, another code. On our DFT code's structures for 81 cases, VASP's barriers and energies differed from that code's by a mean 0.016 eV in r²SCAN+rVV10 (1.4% of their mean size), by 0.009 eV or less in HSE06-D3(BJ) and RPBE (under 1%), and by 0.031 eV in rev-vdW-DF2 (3%). In the 38 quickest of 64 cases that were repeated whole, r²SCAN+rVV10's values differed by a median 0.013 eV (1%). But three of those searches ended with another path or site, and had values up to fourfold, or 1.5 eV, apart. RPBE has no dispersion term, so can put a state that dispersion binds, as it does a large adsorbed molecule, far too high. The methods' agreement is therefore also counted without it. A value “on a cluster” is a hybrid's on the slab, corrected to the named method on a cluster that is cut from it, and so isn't independent of that hybrid's."}, {"for": ["hydroxylated α-Al₂O₃(0001), with 15.3 bridging OH per nm²"], "about": "Plane-wave PAW DFT on slabs in VASP 6.6.1, with no zero-point terms. A learned potential proposed the structures, r²SCAN+rVV10 converged them, and any other method is a single point on those. This sort of step missed our check against measurements. Against 4 measured apparent activation energies, of silanes with silica's OH and of water with Al–CH₃, with zero-point terms added, r²SCAN+rVV10 was off by 0.27 eV on average (31% of their mean size), and too low in 2. On the same structures the error was 0.26 eV (30%) in HSE06-D3(BJ), 0.28 eV (33%) in rev-vdW-DF2, 0.48 eV (56%) in RPBE. Of 5 differences over 0.3 eV between those cases, r²SCAN+rVV10 had the right sign in 3, and was off by 0.45 eV (55%) on average. One reference was measured in supercritical CO₂, and one is our slope through two measured rates. No barrier of a metal precursor, or on a nitride, was checked. As a rough test of energies, one molecule's ligand exchanges in r²SCAN+rVV10 released this share of a whole cycle's measured heat, which includes the film's condensation: 72% for Al₂O₃. These checks, and any counts of repeated searches, are from calculations in our DFT code, another code. On our DFT code's structures for 81 cases, VASP's barriers and energies differed from that code's by a mean 0.016 eV in r²SCAN+rVV10 (1.4% of their mean size), by 0.009 eV or less in HSE06-D3(BJ) and RPBE (under 1%), and by 0.031 eV in rev-vdW-DF2 (3%). In the 38 quickest of 64 cases that were repeated whole, r²SCAN+rVV10's values differed by a median 0.013 eV (1%). But three of those searches ended with another path or site, and had values up to fourfold, or 1.5 eV, apart. RPBE has no dispersion term, so can put a state that dispersion binds, as it does a large adsorbed molecule, far too high. The methods' agreement is therefore also counted without it."}, {"for": ["α-cristobalite SiO₂(101) with 4.9 single silanols per nm²", "β-Si₃N₄(0001) with 6.0 NH₂ and 6.0 NH per nm²"], "about": "Plane-wave PAW DFT on slabs in VASP 6.6.1, with no zero-point terms. A learned potential proposed the structures, r²SCAN+rVV10 converged them, and any other method is a single point on those. This sort of step missed our check against measurements. Against 4 measured apparent activation energies, of silanes with silica's OH and of water with Al–CH₃, with zero-point terms added, r²SCAN+rVV10 was off by 0.27 eV on average (31% of their mean size), and too low in 2. On the same structures the error was 0.26 eV (30%) in HSE06-D3(BJ), 0.28 eV (33%) in rev-vdW-DF2, 0.48 eV (56%) in RPBE. Of 5 differences over 0.3 eV between those cases, r²SCAN+rVV10 had the right sign in 3, and was off by 0.45 eV (55%) on average. One reference was measured in supercritical CO₂, and one is our slope through two measured rates. No barrier of a metal precursor, or on a nitride, was checked. As a rough test of energies, one molecule's ligand exchanges in r²SCAN+rVV10 released this share of a whole cycle's measured heat, which includes the film's condensation: 72% for Al₂O₃. These checks, and any counts of repeated searches, are from calculations in our DFT code, another code. On our DFT code's structures for 81 cases, VASP's barriers and energies differed from that code's by a mean 0.016 eV in r²SCAN+rVV10 (1.4% of their mean size), by 0.009 eV or less in HSE06-D3(BJ) and RPBE (under 1%), and by 0.031 eV in rev-vdW-DF2 (3%). In the 38 quickest of 64 cases that were repeated whole, r²SCAN+rVV10's values differed by a median 0.013 eV (1%). But three of those searches ended with another path or site, and had values up to fourfold, or 1.5 eV, apart. RPBE has no dispersion term, so can put a state that dispersion binds, as it does a large adsorbed molecule, far too high. The methods' agreement is therefore also counted without it. A value “on a cluster” is a hybrid's on the slab, corrected to the named method on a cluster that is cut from it, and so isn't independent of that hybrid's."}], "members": [{"member": "Si(100)-(2×1), with one H on each dimer atom", "note": "Its own record lists a doubt. Its largest rise ends at a product far above its lowest.", "r²SCAN+rVV10": -0.24, "HSE06-D3(BJ)": -0.55, "rev-vdW-DF2": -0.32, "RPBE": 0.14}, {"member": "hydroxylated α-Al₂O₃(0001), with 15.3 bridging OH per nm²", "note": "Its own record lists a doubt.", "r²SCAN+rVV10": 0.38, "HSE06-D3(BJ)": 0.19, "rev-vdW-DF2": 0.38, "RPBE": 0.84}, {"member": "α-cristobalite SiO₂(101) with 4.9 single silanols per nm²", "note": "Its own record lists a doubt. Its largest rise ends at a product far above its lowest.", "r²SCAN+rVV10": 0.29, "HSE06-D3(BJ)": 0.15, "rev-vdW-DF2": 0.35, "RPBE": 1.01}, {"member": "β-Si₃N₄(0001) with 6.0 NH₂ and 6.0 NH per nm²", "note": "Its own record lists a doubt. Its largest rise ends at a product far above its lowest.", "r²SCAN+rVV10": -0.05, "HSE06-D3(BJ)": -0.36, "rev-vdW-DF2": -0.08, "RPBE": 0.69}], "agreement": {"margin": 0.03, "all methods but RPBE": {"on_each_member's_sign": {"agree": 4, "disagree": 0}, "on_each_pair's_order": {"agree": 5, "disagree": 0, "too_close_to_tell": 1}}, "all methods": {"on_each_member's_sign": {"agree": 2, "disagree": 2}, "on_each_pair's_order": {"agree": 5, "disagree": 1}}, "HSE06-D3(BJ) against r²SCAN+rVV10": {"on_each_member's_sign": {"agree": 4, "disagree": 0}, "on_each_pair's_order": {"agree": 6, "disagree": 0}, "mean_difference": -0.238, "mean_absolute_difference_as_percent_of_the_mean_size": 99.0, "mean_absolute_difference_in_changes_between_members_as_percent_of_their_mean_size": 28.6}, "rev-vdW-DF2 against r²SCAN+rVV10": {"on_each_member's_sign": {"agree": 4, "disagree": 0}, "on_each_pair's_order": {"agree": 5, "disagree": 0, "too_close_to_tell": 1}, "mean_difference": -0.0125, "mean_absolute_difference_as_percent_of_the_mean_size": 17.7, "mean_absolute_difference_in_changes_between_members_as_percent_of_their_mean_size": 20.5}, "RPBE against r²SCAN+rVV10": {"on_each_member's_sign": {"agree": 2, "disagree": 2}, "on_each_pair's_order": {"agree": 5, "disagree": 1}, "mean_difference": 0.575, "mean_absolute_difference_as_percent_of_the_mean_size": 239.6, "mean_absolute_difference_in_changes_between_members_as_percent_of_their_mean_size": 60.9}}}]}